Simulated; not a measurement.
{"formula": "CrTiGeO6", "space_group": "P4_2nm", "property": "magnetic ordering temperature, exchange couplings and magnons", "method": {"name": "r²SCAN+U (U = 1 eV on Cr and 1.4 eV on Ti) fit to collinear orders' energies, with a classical Monte Carlo", "program": "The DFT code and UppASD 6.0.2", "known_error": "On oxides and fluorides with a U it was mostly too low, and came within a quarter of the measured ordering temperature for 7 of 9 in our first test but only 1 of 11 in a second, where it gave 0.1 to 2 times the measured one, and it was far too high for a ferromagnetic iodide."}, "notes": ["The couplings are from the energies of collinear orders, with the relaxed crystal held. 14 runs were made, in cells of up to 36 atoms. The k-meshes have 50 to 100 points.", "The magnons are from linear spin-wave theory without anisotropy.", "The Curie–Weiss temperature is much rougher than an ordering temperature, and can have the wrong sign where couplings compete.", "A coupling's neighbours are the number of such pairs that an atom of its first site has, on average.", "With the same couplings, quantum spins S would have mean-field and Curie–Weiss temperatures (S + 1)/S times as large as these classical ones.", "With a U the couplings and magnons may still be too strong. Classical spins order too low, which can hide that in the temperature.", "The remaining notes are on the crystal's structure and ground state.", "r²SCAN+U can choose the wrong magnetic order, or give one to a crystal that really has none."], "values": {"neel_temperature_K": 23, "mean_field_temperature_K": 29, "curie_weiss_temperature_K": 8.5, "model_keeps_the_order": true, "magnon_bandwidth_meV": 12, "fastest_magnon_speed_km_per_s": 2.4, "slowest_magnon_speed_km_per_s": 1.9, "mean_spins_with_what_they_induce_μB": {"Cr": 2.0}, "chief_couplings": [{"pair": "Cr–Cr", "distance_Å": 4.47, "neighbours": 4, "spins": "opposed", "J_meV": -0.84}, {"pair": "Cr–Cr", "distance_Å": 5.41, "neighbours": 4, "spins": "parallel", "J_meV": 1.21}, {"pair": "Cr–Cr", "distance_Å": 5.41, "neighbours": 4, "spins": "opposed", "J_meV": 0.19}, {"pair": "Cr–Cr", "distance_Å": 6.32, "neighbours": 2, "spins": "parallel", "J_meV": 0.03}, {"pair": "Cr–Cr", "distance_Å": 8.79, "neighbours": 2, "spins": "opposed", "J_meV": -0.06}]}, "structure": {"cell": {"a": 4.471, "c": 8.789}, "sites": [["Cr", "2a", 0, 0, 0], ["Ti", "2a", 0, 0, 0.3283], ["Ge", "2a", 0, 0, 0.6669], ["O", "4c", 0.1911, 0.1911, 0.8318], ["O", "4c", 0.199, 0.199, 0.5049], ["O", "4c", 0.2011, 0.2011, 0.1658]], "relaxed_in": "r²SCAN+U (U = 1 eV on Cr and 1.4 eV on Ti)", "starting_structure": "a calculated one from the Alexandria database"}, "ground_state": {"method": "r²SCAN+U", "program": "dft", "energy_above_hull_meV_per_atom": 49, "magnetic_order": "antiferromagnetic"}, "notes_on_the_results": {"notes": ["They are fitted to E = −Σ J e·e over pairs of unit vectors, so a positive J favours parallel spins. There are 5 couplings, out to 8.8 Å, which take in those of longer bonds. The fit has no separate term for 3 bonds within that reach, the shortest at 6.32 Å, so their couplings are either missing or taken in by others. The fit misses the energies by 0.02 meV per spin, where those energies span 8.3 meV per spin.", "All of one atom's couplings add up to: Cr +7.63 meV. In such a sum each counts as positive where it favours this order. In the model, parallel spins lie 2.7 meV per spin above this order, with the structure held.", "In the model this order is stable against every small turn, so no spiral, canting or other order lies lower.", "The remaining notes are on the crystal's structure and ground state.", "In our tests on oxides of tetravalent or pentavalent Cr, so narrow a gap in r²SCAN with a U was typically a quarter of HSE06's. So it may be several times too narrow, though the only one that we could set against measurement was too wide."]}, "run_times": {"this_property": ["r²SCAN+U single point, 12 runs (36 atoms, spin-polarised): from 20 s (50 k-points) to 43 s (60 k-points) on 16 vCPUs (AMD EPYC), summing to 6.0 min.", "r²SCAN+U single point, 2 runs (18 atoms, 100 k-points, spin-polarised): 18 to 39 s each on 4 vCPUs (AMD EPYC).", "UppASD, classical Heisenberg Monte Carlo temperature scan with the model's ground state and spin waves (4 spins and 32 couplings per cell, supercells of some thousands of spins): 25 s on 16 vCPUs (AMD EPYC).", "Together these used 1.8 vCPU-hours."]}}